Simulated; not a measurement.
{"formula": "RbNa2BO3", "space_group": "Pmmn", "property": "point defect", "of": {"defect": "F on O's site", "site": ["O", "2b", 0.25, 0.75, 0.9639]}, "method": {"name": "r²SCAN supercell at one k-point, searched from several starting structures in PBEsol, corrected for its size, and set against HSE06's band edges", "program": "VASP 6.6.1, with our DFT code for the band edges and the permittivity, and pydefect 0.10.1 for the correction"}, "notes": ["Charges from +1 to −1 were calculated, in a supercell of 56 atoms whose images lie 10.0 Å apart. There, at one mean-value k-point, away from Γ, VASP relaxed eleven defect structures with PBEsol, and then, with r²SCAN, the best at each charge that the defect held. A relaxation stops, often at its first step in the second functional, once it is predicted to gain under 4 meV more in the first or 8 meV in the second, and that gain is counted. One that runs out of steps may have up to 50 meV left. The size correction (after Kumagai and Oba) uses a static permittivity of 6.0 to 7.1 by axis. Of two sites it is on the one that is lowest at a charge of +1, by 0.03 eV in PBEsol. Its other charges were started only there, and on another site its levels may differ.", "The remaining notes are on the crystal's structure and ground state.", "The gap in r²SCAN is typically 20 to 30% too narrow, by our tests."], "caution": "Some of these results are doubtful; see the notes after them.", "structure": {"origin_choice": 2, "cell": {"a": 5.668, "b": 6.084, "c": 5.526}, "sites": [["Rb", "2a", 0.25, 0.25, 0.1104], ["Na", "4e", 0.25, 0.5187, 0.6343], ["B", "2b", 0.25, 0.75, 0.2133], ["O", "2b", 0.25, 0.75, 0.9639], ["O", "4f", 0.5398, 0.25, 0.655]], "relaxed_in": "r²SCAN", "starting_structure": "a measured one from the Crystallography Open Database"}, "values": {"host_band_gap_eV": 4.85, "stable_charges": [1, 0, -1], "transition_levels": [{"charges": "+1/0", "above_valence_band_eV": 4.0, "below_conduction_band_eV": 0.85}, {"charges": "0/-1", "above_valence_band_eV": 4.56, "below_conduction_band_eV": 0.29}], "formation_energy_with_fermi_level_at_valence_band_top_eV": {"+1": -1.59, "0": 2.4, "-1": 6.96}, "formation_energy_with_fermi_level_in_mid_gap_eV": 0.83, "growth_for_these_energies": {"favours_the_defect": "most", "chemical_potentials_from_elements_at_0_K_eV": {"F": -5.69, "O": -4.8}, "in_equilibrium_with": ["solid NaF from the Materials Project", "solid RbF from the Materials Project", "solid Na₇B₁₈F (structure by analogy)", "solid RbBO₂ from the Materials Project"]}, "unpaired_electrons": {"+1": 0, "0": 1, "-1": 0}, "capture_of_a_carrier": {"charge_before": 0, "captures": "hole", "zero_phonon_line_eV": 4.0, "relaxation_energy_eV": 2.83, "mean_phonon_energy_meV": 75, "huang_rhys_factor": 37.7, "classical_barrier_to_nonradiative_capture_eV": 0.12, "emission_peak_if_radiative_eV": 1.17, "emission_width_at_300_K_eV": 1.15}}, "ground_state": {"method": "r²SCAN", "program": "our DFT code", "energy_above_hull_meV_per_atom": 0, "magnetic_order": "none"}, "notes_on_the_results": {"notes": ["Aligned by the mean electrostatic potential, HSE06's valence-band top lies 0.83 eV below r²SCAN's, and its conduction-band bottom 0.16 eV above r²SCAN's, whose gap is 3.86 eV with the supercell's settings. Unless it is said below, a deep level stays put while those edges move, so its depth changes by that edge's shift.", "At a charge of +1, it has 1 B at 1.50 Å, where O had 1 B at 1.38 Å. At a charge of 0, with one unpaired electron and 62% of the atoms' spin on one B and one Rb, it has 2 Na at 2.12 to 2.21 Å, 1 B at 2.26 Å and 3 Rb at 2.80 to 2.89 Å, where O had 1 B at 1.38 Å, 2 Na at 2.30 Å and 2 Rb at 2.86 Å, and lies 0.4 Å off the site. At a charge of −1, it has 2 Na at 2.04 to 2.16 Å, 1 B at 2.61 Å and 3 Rb at 2.74 Å, where O had 1 B at 1.38 Å, 1 Na at 2.30 Å and 2 Rb at 2.86 Å, and lies 0.7 Å off the site.", "At a charge of 0 the defect can capture a hole from the valence-band top, which frees 4.00 eV. The atoms then move, by 4.5 amu^½ Å in mass-weighted distance, and give 2.83 eV to phonons, so the emission peaks at 1.17 eV. Of that relaxation, 0.44 eV is the correction for the cell's size, mostly for the ions' polarisation beyond it. The motion and its forces are only those within the cell. By the forces that set off that motion, the phonons' mean energy is 75 meV, and so the Huang–Rhys factor is 38. That makes the band 1.08 eV wide at half its height in the cold, and 1.15 eV at 300 K. The two states' parabolas cross 0.12 eV up, which is the classical barrier to capture without light. Any error in HSE06's gap passes into these energies. Stiff modes rule the phonons' mean energy, so the Huang–Rhys factor is a lower bound. The hole is taken from its band's edge, though by this method it first traps itself in this crystal, by 0.66 eV, which would lower the zero-phonon line by as much. In our tests in GaN, this method's emission peaks were 0.15 to 0.9 eV too low.", "F₂ and O₂ are taken as no richer than at 1000 K and 1 bar, and all else is at 0 K. With the Fermi level less than 1.59 eV above the valence-band top its energy is below zero, so it would form until it had pushed the Fermi level back.", "Only the nearest neighbours are listed, so longer bonds may be left out. HSE06 often makes so wide a gap too narrow, by a few tenths of an eV or, in the widest, by over 2 eV, so levels may lie further from one edge or both than is given, and one just inside the true gap may be missed. The edges' error also passes into the formation energies of charged states, and of those with a shallow or localised carrier."], "on_the_method": {"known_error": "Twenty donors' levels were 0.15 eV from measured ones on average, but the seven deeper than 0.1 eV were 0.4 off and the worst 1.4; formation energies were 0.5 eV off for Schottky and Frenkel pairs, nearly all in halides, and a like calculation of neutral oxygen vacancies was 0.8 eV off."}}, "run_times": {"this_property": ["Our DFT code, r²SCAN single point (14 atoms, 54 k-points): 8 s on 4 vCPUs (AMD EPYC).", "Our DFT code, HSE06 single point (14 atoms, 36 k-points): 22 s on 16 vCPUs (AMD EPYC).", "Our DFT code, r²SCAN single point with band energies (14 atoms, 108 k-points, bands at 4 k-points): 9 s on 4 vCPUs (AMD EPYC).", "Our DFT code, r²SCAN DFPT Γ-point phonons, permittivity and Born charges with their ground state (14 atoms, 54 k-points, further k-points of its own for the field's response): 25 s on 16 vCPUs (AMD EPYC).", "pydefect, finite-size charge corrections, 12 runs: 2 to 3 s each on 4 vCPUs (AMD EPYC), summing to 30 s.", "Its runs, timed or not, include those on the perfect crystal, and any on an element, but not those behind its hull of competing phases."]}}